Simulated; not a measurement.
{"step": "MoCl5* + Si* → MoCl4* + SiCl*", "covered_by": "Si*, 12 in the cell, or 10.7 a nm²", "face": "Mo(110)", "about": "Part of a network of reactions for the thermal atomic layer deposition of Mo on itself. The slab was cut from the crystal at rev-vdW-DF2's lattice (a = 3.149 Å), and is 6.7 Å thick, with its lowest 50% of atoms held. In rev-vdW-DF2's tests of this slab with Cl, CO and an adatom, a finer k-mesh than the energies' moved an energy of adsorption by up to 0.03 eV (1.5%), a wider cell (where the site was the same) by 0.02 eV (0.8%), and more held layers by 0.02 eV (0.9%), where the percentages are of those energies' mean size. ", "method": "Plane-wave PAW DFT in our DFT code. rev-vdW-DF2 made the structures and vibrations, from starts that learned potentials proposed, and r²SCAN+rVV10, optB88-vdW and RPBE are single points on those structures. optB88-vdW is close kin to rev-vdW-DF2, so their agreement shows little. RPBE has no dispersion, so it binds large fragments too weakly, to the slab and to each other. A star marks what is adsorbed. Energies are electronic, with no zero-point energy unless they say so. PET-MAD ran with D3 dispersion. The slab is Mo64, with its lowest 32 atoms held, in a cell of 1.12 nm² by 25 Å, with a dipole correction. Its k-mesh is 2×2 shifted for structures and 3×3 for energies, which are extrapolated from a Gaussian smearing of 0.2 eV. Each energy had a search for lower electronic states. rev-vdW-DF2's also tested for a magnet, and the other methods have spin only where it found one. In a bond or a structure the slab's atoms are marked (s) and the layer's (l), and z is from the slab's highest atom under the layer alone. Atoms count as bonded within 1.22 times the sum of their covalent radii plus 0.1 Å, and hollows of different stacking aren't told apart. Wavenumbers are with the slab held still, so by the reduced mass the stretch of a bond to one of its atoms is too low, by up to about half where that atom is much the lighter. The layer is held still too, so the stretch of a heavy atom's bond to one of its light atoms can be several times too low. The layer serves as the surface. Its atoms stay near their places in the lowest arrangement found in which all touch the slab, and none of the slab's moves by over about 1.8 Å. Each energy is taken against that layer alone. Whatever the equation names is added to the whole layer. Whether such a layer would form, or last at a process's temperature, isn't tested here. Each reactant and product is at its lowest found, in a cell of its own with the whole layer.", "the_layer_alone_in_rev-vdW-DF2": {"copies_by_their_bonds": {"Si to 4 Mo": 8, "Si to 3 Mo": 4}, "contacts_of_bonding_length_between_copies": {"Si–Si": 12}}, "search": "The learned potential PET-MAD began 36 scans and 80 guesses with the bonds half made, and refined the lowest. DFT tried 2 of its lowest paths, and a lower one may exist. Moves between sites are taken to be faster than the step.", "known_errors": ["Against 15 barriers of small molecules on Ru, Rh, Ir and NiAl, derived from measurements (three are those of functionals that match molecular beams, one of them RPBE), the mean absolute error was 0.41 eV (46% of the mean size) in rev-vdW-DF2, 0.50 (55%) in r²SCAN+rVV10, 0.35 (39%) in optB88-vdW and 0.16 (18%) in RPBE. On average rev-vdW-DF2 put the 7 from the gas 0.56 eV (77%) too low, the 5 splittings on the surface 0.29 eV (31%) too low and the 3 recombinations 0.28 eV (22%) too high. In rev-vdW-DF2, 29 differences between them of over 0.2 eV (0.87 on average) were 58% off, and 86% had the right sign. So rev-vdW-DF2 missed our pass mark (0.2 eV and 25%, with differences under 50% off and 85% right in sign). RPBE met it. Trends between faces are barely tested. No measured case had a halogen, a precursor or a large ligand, or was on Mo or a silicide.", "In all 26 whole reactions that were checked against tabulated enthalpies (of metal halides, carbonyls and RuO₄), all four methods put the way from the gaseous precursor to the film too far uphill, by a mean 1.6 to 1.9 eV a molecule (47% to 57% of the mean size). Their spread doesn't show this error, and how it's shared among the steps is unknown.", "That check is of clean faces. Among spectators only two values were checked, water's binding among O on Ru and CO's barrier to burning among O on Rh (with 0.44 of a layer, against the measured 0.5), and the mean absolute error was 0.18 eV (20% of the mean size) in rev-vdW-DF2, 0.33 (37%) in r²SCAN+rVV10, 0.18 (21%) in optB88-vdW and 0.27 (30%) in RPBE. These are too few for a pass.", "A lower arrangement may exist. A fragment that is no step's reactant has seldom had such a start.", "Of 161 random states and tops on covered faces, a search twice as long from another seed found one lower by over 0.1 eV for 29 (18%), by 1.12 eV at most, and only a higher one for 25. It found one for 1 of the 2 that had none.", "In 14 random cases with no spin in the narrower cells, VASP's r²SCAN+rVV10 gave the saddles' heights over their two ends within 0.008 eV of this program's on average (1.0% of their mean size), and 0.04 eV at worst."], "outcome": "The top is a saddle that was converged on DFT's forces, with a negative curvature along its mode. DFT relaxations from its two sides gave the structures before and after it. Those could stop at 0.05 eV/Å, so either may be a shelf and no true minimum. It's the highest point of a path of several stages, not all of which DFT followed.", "top_above_the_reactants_eV": {"covered": {"rev-vdW-DF2": 0.38, "r²SCAN+rVV10": 1.23, "optB88-vdW": 0.44, "RPBE": 0.86, "range": "0.85 eV, 117% of their mean size (0.85 eV without RPBE)"}}, "rates": {"about": "By transition-state theory, at kT/h over the highest in free energy of the top and the two sides, with no tunnelling, diffusion or count of equivalent paths. Where two fragments meet, a constant is per site, and is to be multiplied by both coverages. The adsorbate's atoms vibrate harmonically on a rigid slab, with imaginary modes and those under 50 cm⁻¹ raised to that, which understates the entropy of what is loosely bound. They leave out the layer's own vibrations and the entropy of its arrangements. The products apart have no energy here, so no rise to them is counted.", "°C": [200, 300, 400], "forward": {"rev-vdW-DF2_zero_point_change_to_the_top_eV": 0.01, "rev-vdW-DF2_prefactor_over_the_top_at_300_°C_per_s": "3.5e+11", "log10_rate_constant_per_s": {"rev-vdW-DF2": [7.4, 8.1, 8.6], "r²SCAN+rVV10": [-1.7, 0.6, 2.2], "optB88-vdW": [6.7, 7.6, 8.1], "RPBE": [2.3, 3.9, 5.0], "range": [9.1, 7.5, 6.4], "range_without_RPBE": [9.1, 7.5, 6.4]}}}, "in_rev-vdW-DF2": {"apart": {"MoCl5*": "Mo to 1 Si; Cl to 1 Si (×4)", "Si*": "Si to 3 Mo and 2 Si", "MoCl4*": "Mo to 3 Si; Cl to 1 Si (×2)"}, "along_the_path": {"before": {"eV_against_the_top_on_the_structures_mesh": -0.38, "parting_Mo1–Cl4_Å": 2.49, "forming_Cl4–Si7_Å": 4.32, "bonded": "Mo to 3 Si; Cl to 1 Si (×4); Si to 2 Mo and 3 Si"}, "top": {"eV_against_the_top_on_the_structures_mesh": 0.0, "parting_Mo1–Cl4_Å": 2.44, "forming_Cl4–Si7_Å": 2.91, "bonded": "Mo to 3 Si; Cl to 1 Si (×2); Si to 3 Mo and 2 Si"}, "after": {"eV_against_the_top_on_the_structures_mesh": -0.1, "parting_Mo1–Cl4_Å": 2.63, "forming_Cl4–Si7_Å": 2.27, "bonded": "Mo to 3 Si; Cl to 1 Si (×2); Si to 3 Mo and 2 Si"}}, "at_the_top": {"bonds_to_the_slab_Å": {"Mo1–Si(l)": [2.47, 2.54, 2.75], "Cl2–Si(l)": [2.29], "Cl3–Si(l)": [2.21], "Si7–Si(l)": [2.43, 2.44], "Si7–Mo(s)": [2.65, 2.66, 2.73]}, "own_bonds_Å": {"Mo1–Cl2": 2.61, "Mo1–Cl3": 2.57, "Mo1–Cl4": 2.44, "Mo1–Cl5": 2.34, "Mo1–Cl6": 2.36}, "bader_charge_e": -1.45, "bader_charges_e": {"Mo1": 1.22, "Cl2": -0.59, "Cl3": -0.63, "Cl4": -0.49, "Cl5": -0.46, "Cl6": -0.51, "Si7": 0.02}, "work_function_eV": {"the_layer_alone": 5.19, "with_it": 6.0}, "wavenumbers_cm-1": "17 60 63 75 102 116 131 137 155 161 178 187 202 206 233 237 244 255 278 321 352", "structure_Å": "Mo1 0.00 0.00 3.83; Cl2 2.31 -1.17 4.11; Cl3 1.44 2.12 4.03; Cl4 -0.75 -2.30 4.16; Cl5 0.14 -0.01 6.17; Cl6 -1.83 1.48 3.98; Si7 0.55 -3.83 2.06; Si(l) 1.10 1.63 1.91; Si(l) 1.48 -0.77 2.01; Si(l) -1.45 -0.72 1.88; Mo(s) -0.92 -4.68 0.03; Mo(s) 1.83 -4.74 -0.17; Mo(s) 0.90 -2.18 0.01; Si(l) 2.95 -3.52 1.90; Si(l) 0.94 -6.23 1.91"}}, "notes": ["The equation's Si* is a further atom on the whole layer, which is often bound more weakly than the layer's own, and its coverage isn't the layer's. Handing the same piece to the layer's own atoms is another step, the plain splitting."], "doubts": ["Some of these results are doubtful; see the notes after them."], "notes_on_the_results": {"doubts": ["In rev-vdW-DF2 1 of 5 starts of MoCl5* didn't stay as they were. The lowest of those became MoCl4* + Cl*, 0.31 eV below the given state, which may be short-lived.", "On PET-MAD 31 of 112 starts of MoCl5* broke up, so it may split as it lands. Its state is only the lowest that stayed whole.", "In rev-vdW-DF2 2 of 4 starts of MoCl5* on the clean face didn't stay as they were. The lowest of those became MoCl* + 4 Cl*, 1.61 eV below the given state, which may be short-lived.", "On PET-MAD 62 of 64 starts of MoCl5* on the clean face broke up, so it may split as it lands. Its state is only the lowest that stayed whole.", "In rev-vdW-DF2 1 of 5 starts of Si* didn't stay as they were. The lowest of those moved an atom of the surface by 1.9 Å, 0.33 eV above the given state.", "In rev-vdW-DF2 4 of 5 starts of MoCl4* on the clean face didn't stay as they were. The lowest of those became MoCl2* + 2 Cl*, 0.98 eV below the given state, which may be short-lived.", "On PET-MAD 63 of 64 starts of MoCl4* on the clean face broke up, so it may split as it lands. Its state is only the lowest that stayed whole.", "On a rigid slab the saddle has no imaginary mode, so its lowest one is left out of the rates.", "Past the top the new bond has formed, but the products are still joined. DFT didn't follow the rest of the way, so the barrier may be too low."]}, "run_times": ["a search for a fragment's layers with the learned potential PET-MAD (89 atoms): 1,412 s on 16 vCPUs (AMD EPYC).", "anneals by molecular dynamics, and relaxations with a learned potential, and not DFT (76 atoms): 113 s on one shared H100.", "relaxations with a learned potential, and not DFT (76 atoms): 1 s on one shared H100.", "rev-vdW-DF2 relaxation of a slab in our DFT code, 5 runs (76 atoms): 47 to 66 s each on 16 vCPUs (AMD EPYC).", "rev-vdW-DF2 single point on a slab in our DFT code, with a search for lower electronic states, 4 runs (76 to 83 atoms): 22 to 833 s each on 16 vCPUs (AMD EPYC, Intel Xeon).", "a search for a fragment's poses with the learned potential PET-MAD (82 atoms): 819 s on 16 vCPUs (Intel Xeon).", "a search for a step's saddles with the learned potential PET-MAD (83 atoms): 2,973 s on 16 vCPUs (AMD EPYC).", "rev-vdW-DF2 search for a saddle and its ends in our DFT code, with the learned potential PET-MAD choosing the steps (83 atoms): 4,031 s on 16 vCPUs (AMD EPYC).", "r²SCAN+rVV10 single point on a slab in our DFT code, with a search for lower electronic states, 2 runs (76 to 83 atoms): 166 to 171 s each on 16 vCPUs (AMD EPYC).", "optB88-vdW single point on a slab in our DFT code, with a search for lower electronic states, 2 runs (76 to 83 atoms): 41 to 98 s each on 16 vCPUs (AMD EPYC, Intel Xeon).", "RPBE single point on a slab in our DFT code, with a search for lower electronic states, 2 runs (76 to 83 atoms): 52 to 73 s each on 16 vCPUs (AMD EPYC, Intel Xeon).", "rev-vdW-DF2 force constants of an adsorbate by finite differences in our DFT code, 2 runs (83 atoms): 428 to 871 s each on 16 vCPUs (AMD EPYC)."]}